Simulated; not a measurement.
{"formula": "La2FePd3As4", "space_group": "P-4m2", "property": "orbital make-up of the electronic states", "method": {"name": "r²SCAN, with Löwdin's projections of the states", "program": "our DFT code", "known_error": "In our tests on 61 crystals, our DFT code and VASP agreed within 0.05 eV on a centre and 1 point on a share nine times in ten, but another choice of orbitals often changes a share by 10 to 60% of itself, and typically moves a centre by 0.1 eV, or by 0.3 for an early metal's d and 0.7 for a metal's p."}, "notes": ["Our DFT code projects the states on free atoms' orbitals, made orthogonal by Löwdin's method, and our own script averages over energy, so counts and shares are approximate.", "A shell's centre is the mean energy of the middle 80% of its filled states, over all its element's atoms, and its marks are the means around their 10% and 90% points. Its count includes its share of the bonds, so a formally empty shell has one too.", "Energies are from the Fermi level, and states are counted down to −12 eV, or −17 for La 5d, As 4s and As 4p. A shell may have gaps between its marks, so its centre is a mean and needn't be a level. Weight in a distant band can pull a mark far out, and the centre too.", "Densities of states are of both spins, and are converged to about 5%, except beside narrow peaks and in dips. Those at the Fermi level are averaged over about 0.1 eV, so beside a steep edge they take in its tail.", "The rest of the states lies in shells that aren't named, such as most elements' outer s, or in no orbital, as between the atoms. Most metals' empty p shells aren't projected on, so their neighbours' counts and shares take in part of that weight.", "The d shell of La is wide enough to take in part of the neighbours' states, so its weight in the filled states and at the Fermi level can be too high.", "The f shell of La is empty in the free atom, so its count is mixed in from other states, and its weight in the filled states and at the Fermi level depends much on the projection.", "The remaining notes are on the crystal's structure and ground state.", "r²SCAN puts the magnetic metals Cr, Fe and Co too low in energy beside many of their compounds, so one that has been made can seem unstable, most of all where that element is among its competing phases.", "r²SCAN can give a metal moments that are too large, or that the real one lacks, and can choose the wrong order."], "values": {"filled_shells": {"La 5d": {"electrons_per_atom": 2.1, "centre_eV": -2.95, "lower_mark_eV": null, "upper_mark_eV": -0.5}, "La 4f": {"electrons_per_atom": 0.2, "centre_eV": -2.04, "lower_mark_eV": -5.2, "upper_mark_eV": -0.3}, "Fe 3d": {"electrons_per_atom": 6.7, "centre_eV": -2.83, "lower_mark_eV": -4.6, "upper_mark_eV": -0.6}, "Pd 4d": {"electrons_per_atom": 9.2, "centre_eV": -3.82, "lower_mark_eV": -5.6, "upper_mark_eV": -1.8}, "As 4s": {"electrons_per_atom": 1.6, "centre_eV": -11.65, "lower_mark_eV": -12.7, "upper_mark_eV": -5.6}, "As 4p": {"electrons_per_atom": 3.6, "centre_eV": -3.97, "lower_mark_eV": -6.2, "upper_mark_eV": -1.1}}, "states_at_the_fermi_level_per_eV_per_atom": 0.49, "mean_states_per_eV_per_atom_in_ranges_from_the_fermi_level": {"−1.5 to 0 eV": 0.48, "−0.3 to 0 eV": 0.38, "0 to 0.3 eV": 0.5, "0 to 1.5 eV": 0.46}, "shares_at_the_fermi_level_percent": {"Fe 3d": 33, "La 5d": 25, "As 4p": 18, "Pd 4d": 10, "La 4f": 5, "As 4s": 2, "the rest": 8}, "states_at_the_fermi_level_per_eV_per_atom_of_its_element": {"La 5d": 0.6, "La 4f": 0.11, "Fe 3d": 1.65, "Pd 4d": 0.17, "As 4s": 0.024, "As 4p": 0.22}}, "structure": {"cell": {"a": 4.417, "c": 9.976}, "sites": [["La", "2g", 0, 0.5, 0.255], ["Fe", "1a", 0, 0, 0], ["Pd", "1b", 0.5, 0.5, 0], ["Pd", "2g", 0, 0.5, 0.621], ["As", "1c", 0.5, 0.5, 0.5], ["As", "1d", 0, 0, 0.5], ["As", "2g", 0, 0.5, 0.8731]], "relaxed_in": "r²SCAN", "starting_structure": "a calculated one from the Alexandria database"}, "ground_state": {"method": "r²SCAN", "program": "our DFT code", "energy_above_hull_meV_per_atom": 47, "magnetic_order": "antiferromagnetic"}, "notes_on_the_results": {"notes": ["Part of La 5d lies far down, among the s bands, which pull its lower mark down to −8.9 eV, so that isn't given as a value.", "Within 1.5 eV of the Fermi level the density of states, per eV and atom and averaged over about 0.1 eV, is highest (0.95) at the upper end of that range. Within 1.5 eV of the Fermi level it is lowest (0.30) at +1.10 eV."]}, "run_times": {"this_property": ["Our DFT code, r²SCAN single point with density of states (20 atoms, 6×6×6 k-mesh, 11×11×11 k-mesh for the density of states, spin-polarised): 2.6 min on 16 vCPUs (AMD EPYC)."]}}